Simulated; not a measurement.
{"formula": "Se2S", "space_group": "P1", "property": "refractive index and optical absorption", "method": {"name": "r²SCAN+rVV10 by independent particles, moved to HSE06's gap, without excitons, local fields, phonons or spin–orbit coupling", "program": "dft", "known_error": "In our tests on 54 crystals with direct gaps over 1.2 eV, it missed the refractive index measured below the gap by 3% on average, while Abbe numbers were about a quarter too high, and absorption near the edge was often only half the measured."}, "notes": ["Local fields would lower the index and the absorption most for light polarised perpendicular to its chains.", "The onsets share the error of HSE06's gap. In our tests on 150 semiconductors to which it gave 1 to 4 eV, HSE06 missed the measured gap by 0.3 eV on average, and was up to about 1 eV too narrow in ionic ones.", "Coordinates of k are in the reciprocal axes of the conventional cell.", "The remaining notes are on the crystal's structure and ground state.", "The gap in r²SCAN+rVV10 is typically 20 to 30% too narrow, by our tests."], "caution": "Some of these results are doubtful; see the notes after them.", "values": {"refractive_index_at_long_wavelengths": 2.5, "electronic_permittivity": 6.26, "refractive_index_at_589_nm": 2.91, "refractive_index_at_589_nm_by_polarisation": {"at 40° from c": 2.45, "nearly perpendicular to the ac plane": 2.75, "at 41° from a": 3.44}, "birefringence_at_long_wavelengths": 0.604, "birefringence_at_589_nm": 0.991, "abbe_number": null, "onset_of_direct_absorption_at_1_per_μm_eV": 2.16, "onset_above_band_gap_eV": 0.12, "onset_of_direct_absorption_at_10_per_μm_eV": 2.66, "direct_absorption_at_589_nm_per_μm": 0, "efficiency_of_an_ideal_solar_cell_0.5_μm_thick_by_direct_absorption_percent": 18.2}, "structure": {"cell": {"a": 5.68, "b": 5.726, "c": 5.584, "alpha": 81.74, "beta": 88.68, "gamma": 78.94}, "sites": [["Se", "1a", 0, 0, 0], ["Se", "1a", 0.0288, 0.5848, 0.1151], ["Se", "1a", 0.4522, 1.001, 0.5598], ["Se", "1a", 0.631, 0.5391, 0.1909], ["S", "1a", 0.0604, 0.0471, 0.6067], ["S", "1a", 0.5773, 0.6106, 0.5678]], "relaxed_in": "r²SCAN+rVV10", "starting_structure": "a calculated one from the Alexandria database"}, "ground_state": {"method": "r²SCAN+rVV10", "program": "dft", "energy_above_hull_meV_per_atom": 59, "magnetic_order": "none"}, "notes_on_the_results": {"notes": ["Every transition is moved up by 0.64 eV, which makes the least direct gap 2.13 eV, as in HSE06. The band gap in HSE06 is 2.04 eV, and without phonons nothing is absorbed between the two.", "The transition across r²SCAN+rVV10's least direct gap, at a point near k = (0.49, 0.24, 0.51), is weak: its Kane energy 2|p|²/m is 0.49 eV, as a mean over polarisations. The first transition at that point whose mean Kane energy is 1 eV or more lies 1.55 eV higher.", "The polarisations' onsets lie close together: their spread, from where one reaches 1 per μm to where all do, is 0.06 eV.", "Up to 9 eV, the mean ε₂, smoothed, has a peak of 6.4 at 3.8 eV.", "The mean index rises by 0.2608 from 656 to 486 nm, for an Abbe number of 7.3, which doesn't count, since the crystal absorbs at or near those wavelengths.", "Sunlight (AM1.5G) offers 13.8 mA/cm² above the band gap of 2.04 eV, of which a film 500 nm thick on a mirror, with no reflection at its front, absorbs 11.4 by direct transitions. With only the radiative loss of a perfect absorber with that gap, a film's efficiency would be 18.2%.", "Spin–orbit coupling, which is left out, narrows the band gap by 0.07 eV, and may move the onsets by as much. The absorption at 589 nm could then be much stronger.", "The remaining notes are on the crystal's structure and ground state.", "The crystal's relaxation moved far from the starting structure.", "Another structure of this formula, one built by analogy with a form of TeSe₂, in space group C2, lies 24 meV per atom below the crystal."]}, "run_times": {"this_property": ["HSE06 single point with band energies (6 atoms, 90 k-points, bands at 9 k-points): 35 s on 16 vCPUs (AMD EPYC).", "r²SCAN+rVV10 single point with independent-particle optics, 2 runs (6 atoms, 96 k-points): 34 s (1 k-point for the optics, 11 empty bands) and 3.7 min (32 empty bands) on 4 vCPUs (AMD EPYC).", "Together these used 26 vCPU-minutes."]}}